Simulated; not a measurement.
{"formula": "K4BeAs2", "space_group": "R-3m", "property": "band gap under pressure", "method": {"name": "r²SCAN+rVV10, from cells of slightly less and more volume with the shape and atoms relaxed, at 0 K", "program": "dft", "known_error": "In our tests of r²SCAN on nine mostly stiff crystals without moments, the gap's dE/d ln V was on average 1.0 eV from the measured one and its dE/dP 7 meV per GPa, though a soft crystal's error per GPa can be many times that."}, "notes": ["The remaining notes are on the crystal's structure and ground state.", "The gap in r²SCAN+rVV10 is typically 20 to 30% too narrow, by our tests."], "values": {"gap_slope_with_pressure_meV_per_GPa": 155, "gap_slope_with_log_volume_eV": -2.84, "least_direct_gap_slope_with_log_volume_eV": -2.94, "hydrostatic_bulk_modulus_GPa": 18.3}, "structure": {"cell": {"a": 5.631, "c": 25.733}, "sites": [["K", "6c", 0, 0, 0.2085], ["K", "6c", 0, 0, 0.3756], ["Be", "3a", 0, 0, 0], ["As", "6c", 0, 0, 0.0803]], "relaxed_in": "r²SCAN+rVV10", "starting_structure": "a measured one from the Crystallography Open Database"}, "ground_state": {"method": "r²SCAN+rVV10", "program": "dft", "energy_above_hull_meV_per_atom": 0, "band_gap_eV": 1.31, "magnetic_order": "none"}, "notes_on_the_results": {"notes": ["With 2% less and more volume (steps of 0.02 in ln V), and the shape and atoms relaxed, the pressure changes by +0.38 and −0.35 GPa, which is a bulk modulus of 18.3 GPa. Each 1% of volume changes a by 0.37% and c by 0.27%.", "The r²SCAN+rVV10 gap changes by +57 meV when squeezed and by −57 meV when stretched, so dE/d ln V is −2.84 eV and dE/dP is 155.3 meV per GPa.", "The least direct gap changes by +60 meV when squeezed and by −58 meV when stretched, so its dE/d ln V is −2.94 eV and its dE/dP is 161.0 meV per GPa."]}, "run_times": {"this_property": ["r²SCAN+rVV10 relaxation in a fixed cell, 5 runs (7 atoms, 196 k-points): from 4 s (2 steps) to 9 s (4 steps) on 16 vCPUs (AMD EPYC), summing to 37 s.", "r²SCAN+rVV10 single point with band energies, 3 runs (7 atoms, 49 k-points, bands at 27 k-points): 11 s each on 4 vCPUs (AMD EPYC), summing to 33 s.", "Together these used 12 vCPU-minutes."]}}